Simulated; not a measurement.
{"formula": "Ag2In2GeO6", "space_group": "C2/m", "property": "band gap under pressure", "method": {"name": "r²SCAN, from cells of slightly less and more volume with the shape and atoms relaxed, at 0 K", "program": "dft", "known_error": "In our tests of r²SCAN on nine mostly stiff crystals without moments, the gap's dE/d ln V was on average 1.0 eV from the measured one and its dE/dP 7 meV per GPa, though a soft crystal's error per GPa can be many times that."}, "notes": ["The remaining notes are on the crystal's structure and ground state.", "r²SCAN puts Cu's and Ag's filled d levels too high, so such a compound's gap is typically 0.8 to 1.5 eV too narrow, and can close."], "caution": "Some of these results are doubtful; see the notes after them.", "structure": {"cell": {"a": 5.431, "b": 9.468, "c": 6.268, "beta": 96.61}, "sites": [["Ag", "4g", 0, 0.1563, 0], ["In", "4h", 0, 0.3368, 0.5], ["Ge", "2c", 0, 0, 0.5], ["O", "4i", 0.3133, 0, 0.659], ["O", "8j", 0.123, 0.1524, 0.3308]], "relaxed_in": "r²SCAN", "starting_structure": "a calculated one from the Alexandria database"}, "values": {"gap_slope_with_pressure_meV_per_GPa": null, "gap_slope_with_log_volume_eV": null, "least_direct_gap_slope_with_log_volume_eV": -1.21, "hydrostatic_bulk_modulus_GPa": 74.8}, "ground_state": {"method": "r²SCAN", "program": "dft", "energy_above_hull_meV_per_atom": 70, "band_gap_eV": 0.99, "magnetic_order": "none"}, "notes_on_the_results": {"notes": ["With 2% less and more volume (steps of 0.02 in ln V), and the shape and atoms relaxed, the pressure changes by +1.39 and −1.61 GPa, which is a bulk modulus of 74.8 GPa. Each 1% of volume changes a by 0.22%, b by 0.25% and c by 0.76%, and the angles too.", "The r²SCAN gap changes by +22 meV when squeezed and by −30 meV when stretched. Those make no single slope, as the top of the valence bands moves to another k-point when stretched. The squeezed side alone gives a dE/d ln V of −1.09 eV and the stretched side −1.51, and neither counts as a result.", "The least direct gap changes by +24 meV when squeezed and by −24 meV when stretched, so its dE/d ln V is −1.21 eV and its dE/dP is 16.1 meV per GPa."]}, "run_times": {"this_property": ["r²SCAN relaxation in a fixed cell, 9 runs (11 atoms, 240 k-points): from 10 s (1 step) to 17 s (4 steps) on 16 vCPUs (AMD EPYC), summing to 2.1 min.", "r²SCAN single point with band energies, 2 runs (11 atoms, bands at 66 k-points): 13 s (60 k-points) and 15 s (144 k-points) on 4 vCPUs (AMD EPYC).", "r²SCAN single point with band energies (11 atoms, 180 k-points, bands at 66 k-points): 7 s on 16 vCPUs (AMD EPYC).", "Together these used 38 vCPU-minutes."]}}